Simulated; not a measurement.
{"formula": "LiOH", "space_group": "P4/nmm", "property": "relaxed structure and formation energy", "method": {"name": "r²SCAN+rVV10", "program": "dft", "known_error": "On layered crystals in our tests, it missed measured formation enthalpies by 0.08 eV per atom and volumes by 1.9% on average. Its competing phases and elements may have used any of our builds. Put on one zero, their energies agreed within 0.13 meV per atom in nine of ten, but about one magnetic run in fifty ended in another state."}, "notes": ["A learned potential took the relaxation's first steps, and DFT finished it. No distortion of lower symmetry was looked for, except any that an order of spins or orbitals brings, so the crystal may be unstable against one.", "The hull is built from a list of measured and predicted phases of these elements, in the same method. Most of those were relaxed by a learned potential and then loosely by DFT, which in a few left the potential's cell as it was.", "The formation energy leaves out zero-point energy, which matters with so much hydrogen.", "The formation energy is relative to bcc Li, O₂ molecules and H₂ molecules.", "A real form can lie above another if it is made at high pressure or temperature. DFT can also misrank two forms, as r²SCAN puts rutile above anatase, and hcp Co above bcc.", "The gap in r²SCAN+rVV10 is typically 20 to 30% too narrow, by our tests."], "structure": {"origin_choice": 2, "cell": {"a": 3.497, "c": 4.17}, "sites": [["Li", "2a", 0.75, 0.25, 0], ["O", "2c", 0.25, 0.25, 0.2028], ["H", "2c", 0.25, 0.25, 0.4332]], "relaxed_in": "r²SCAN+rVV10", "before_relaxation": {"source": "a measured one from the Crystallography Open Database", "space_group": "P4/nmm", "origin_choice": 2, "cell": {"a": 3.546, "c": 4.334}, "sites": [["Li", "2a", 0.75, 0.25, 0], ["O", "2c", 0.25, 0.25, 0.1941], ["H", "2c", 0.25, 0.25, 0.4072]]}}, "values": {"formation_energy_eV_per_atom": -1.662, "energy_above_hull_meV_per_atom": 7, "cohesive_energy_eV_per_atom": 3.93, "band_gap_eV": 4.89, "gap_is_direct": true, "least_direct_gap_eV": 4.89, "density_g_per_cm3": 1.56, "volume_Å3_per_atom": 8.5, "magnetic_order": "none", "dimensions_of_bonding": 2, "is_polar": false, "nearest_neighbours_Å": {"O–H": 0.96, "Li–O": 1.94}, "neighbours": {"Li": "4 O at 1.94 Å [LiO₄, with angles of 101 and 128°]", "O": "1 H at 0.96 Å and 4 Li at 1.94 Å", "H": "1 O at 0.96 Å, facing 4 O at 2.90 Å (O–H···O 122°, beyond van der Waals contact)"}, "shortest_distances_of_other_pairs_Å": {"Li–Li": 2.47}, "lowest_mixture_of_other_formulas": [{"formula": "LiOH·H2O", "space_group": "C2/m", "share_of_atoms": 0.667, "formation_energy_eV_per_atom": -1.388, "structure_is_from": "the Materials Project"}, {"formula": "Li2O", "space_group": "Fm-3m", "share_of_atoms": 0.333, "formation_energy_eV_per_atom": -2.005, "structure_is_from": "the Materials Project"}], "energy_above_that_mixture_meV_per_atom": -69}, "measured": ["Measured at an unlisted temperature: a = 3.546 Å and c = 4.334 Å (Wyckoff, Crystal Structures, volume 1, 1963; COD 9008958). The relaxed volume is 6.4% smaller. In the measured cell, the relaxed fractional coordinates put every atom but H within 0.04 Å of its measured place, and every H within 0.12 Å. A measured place of H is often rough, above all where it was found with X-rays, which hardly see H and put it too near the atom that it is bonded to.", "The measured enthalpy of formation is −1.684 eV per atom, at 298 K, by solution calorimetry, taken here to be of the form with space group P4/nmm (assessed by Gurvich et al., Journal of Physical and Chemical Reference Data, 1996).", "The measured bulk modulus is 11.4 ± 0.7 GPa, with deuterium in place of hydrogen, at room temperature, by neutron diffraction under pressure, on a powder (Ridley et al., Materials Advances, 2022).", "The measured melting point is 746 K, by thermal analysis (assessed by Gurvich et al., Journal of Physical and Chemical Reference Data, 1996).", "The measured heat capacity is 16.57 J/(K·mol of atoms), at 298 K (quoted by the CRC Handbook of Chemistry and Physics, 2000).", "The measured standard entropy is 14.27 J/(K·mol of atoms), at 298 K (quoted by the CRC Handbook of Chemistry and Physics, 2000).", "The measured highest infrared-active phonon that isn't an LO mode is 3678 cm⁻¹, an O–H stretch, by infrared absorption, on a thin solid layer (Jones, The Journal of Chemical Physics, 1954).", "A measured enthalpy of formation is usually for about 298 K, and from the elements in their standard states. It includes zero-point motion and the heat that the compound and its elements take up from 0 K, which a calculated formation energy leaves out.", "Measured: cohesive energy 1111.1 kJ/mol (298.15 K, atomisation enthalpy at 298 K).", "Measured: cohesive energy 1111.1 kJ/mol, or 3.8387 eV per atom (standard enthalpy of atomisation at 298 K).", "Measured: cohesive energy 1111.1 kJ/mol (298 K).", "Measured: density 1.46 g/cm³ (tetragonal, 298 K).", "Measured: density 1430 kg/m³.", "Measured: density 1.45 g/cm³ (298 K).", "Measured: formation enthalpy -1.6753 eV/atom (298.15 K).", "Measured: formation enthalpy -117.3 kcal/mol, or -1.696 eV/atom.", "Measured: formation enthalpy -487.4 kJ/mol (powder, 298.15 K, solution calorimetry in water).", "Measured: volume 9.08 Å³/atom (diffraction)."], "notes_on_the_results": {"notes": ["Its volume ends 6% smaller than in the measured structure from which it began. The calculation leaves out thermal and zero-point expansion.", "Through its 4 O, Li shares edges with 4 Li, and corners with 4 Li (Li–O–Li 128°).", "The strongest bonds, judged by their lengths, form layers, and the shortest contact between those is H–H at 2.53 Å. Between atoms other than H it is O–O at 3.50 Å.", "The crystal lies 7 meV per atom above another structure of this formula, one from our own calculations in space group P4_2/mbc. That structure has a formation energy of −1.670 eV per atom and 7.6 Å³ per atom, and is listed with 24 atoms in its primitive cell. On its own mesh of k-points, that structure's gap is 5.4 eV in r²SCAN+rVV10.", "The relaxed crystal is itself among the listed phases, one from the Materials Project, and the Materials Project or the COD lists a sample in its space group.", "No moments survive from a start with parallel spins.", "The band gap is direct, at Γ."]}, "run_times": {"relaxation_and_ground_state": ["r²SCAN+rVV10 single point (6 atoms, 192 k-points, spin-polarised): 3 s on 4 vCPUs (AMD EPYC).", "r²SCAN+rVV10 relaxation, 2 runs (6 atoms): 3 s (720 k-points, 2 steps) and 16 s (192 k-points, 9 steps) on 4 vCPUs.", "r²SCAN+rVV10 single point with band energies, 2 runs (6 atoms, 192 k-points): 2 s (bands at 3 k-points) and 3 s (bands at 123 k-points) on 4 vCPUs (AMD EPYC).", "Together these used 1.8 vCPU-minutes."]}}